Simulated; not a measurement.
{"reaction": "[Ge(OH)₄] + C₂H₅NO₂ ⇌ [Ge(C₂H₄NO₂)(OH)₃(H₂O)]", "what": "Exchange of hydroxide, oxide or water for C₂H₅NO₂, to give Ge(IV) with 1 × glycinate, at a net charge of 0", "ligand": {"name": "glycinate", "as_a_neutral_molecule": "C₂H₅NO₂", "SMILES_without_its_movable_protons,_and_with_its_donors_numbered": "[NH2:1]CC([O-:2])=[O:3]"}, "about": "An equilibrium in water at 25 °C and infinite dilution, of the sort that decides what wet etches, cleans and polishes dissolve and keep in solution. A complex here has one central atom, and is given in its lowest form found, with whatever number of bound waters that has. Ions and ligands are crossed to fill series, so many of these species would really precipitate, polymerise or react further, or form too slowly to be seen, and none of that is considered.", "series": ["Exchange of hydroxide, oxide or water for C₂H₅NO₂, to give M(IV) with 1 × glycinate, at a net charge of 0", "Exchange of hydroxide, oxide or water for L, with a charge of 0, to give Ge(IV) with 1 × L, at a net charge of 0", "Exchange of hydroxide, oxide or water for C₂H₅NO₂, to give Ge(IV) with n × glycinate, at a net charge of 0", "Exchange of hydroxide, oxide or water for C₂H₅NO₂, to give Ge(IV) with 1 × glycinate, at a net charge of q"], "method": {"solvent": "There are two models of the water, both inside a continuum. The fuller one gives each solute 12 explicit outer waters, beyond any that are bound to its centre. The other has no outer waters. The continuum has no hydrogen bonds, and hydrates small or highly charged ions too weakly, so without outer waters a reaction that neutralises charge is often too favourable by many powers of ten.", "structures": "The learned potential OrbMol-v2, with a cheap continuum and corrections from DFT, searched the number of bound waters, the donors, the protons' places, the shape and the conformation. The lowest forms were then relaxed in B3LYP-D4 by PySCF, in C-PCM water with SMD's radii, with def2-SVP on H to F, def2-TZVP on heavier atoms (less the main groups' f functions), and diffuse functions on N, chalcogens and halogens. They were ranked by their free energy in ωB97M-V, the main method, less 8 kJ/mol for each bound water, which is our estimate of its gain from outer waters. The lowest was given outer waters, as were any close second and any likely form with one or two more bound waters, which may last only among outer ones. The lowest of those was then taken, by that method and the potential's vibrations, or by DFT's own where those were in doubt. It's used in every method. The model with no outer waters uses the form from which that cluster was begun, which needn't be its own lowest. Except under its clusters, a species is described below as it is with no outer waters.", "outer_waters": "The learned potential searched about 250 arrangements of the outer waters on that form, and B3LYP-D4 relaxed the whole of the likeliest cluster in which the solute keeps its protons and ligands. Its vibrations are from one-sided differences of DFT's forces, less the potential's estimate of their anharmonic error. A solute X has the chemical potential of X(H₂O)₁₂, less that of (H₂O)₁₂ at a twelfth of the liquid's concentration. One minimum so stands for the liquid's many arrangements. Bound waters may come off as it relaxes, which leaves more than 12 outer ones, and those further ones are subtracted at water's own chemical potential. The solute's conformation isn't searched again among the waters, so it may keep an inner hydrogen bond that they would really open. A free ligand, or an ion with only water's ligands, usually has the mean of two or three independent searches. Any CCSD(T) value with outer waters is ωB97M-V's, plus what CCSD(T) changes in the reaction without them, in which each proton is for this counted as H₃O⁺ less H₂O. There is none if a species has another form among the waters.", "free_energies": "All methods share the terms for nuclear motion: a rigid rotor with B3LYP-D4's unscaled harmonic vibrations, from differences of its forces, with Grimme's free-rotor entropy for modes under about 100 cm⁻¹. Small imaginary wavenumbers, which waters' nearly free turns often give, count as real. The terms include the spin's multiplicity and the symmetry number, which for a complex and its clusters is that of its donors on the nearest ideal polyhedron, halved if it's chiral and its ligand isn't. A linear complex has the whole molecule's, if that is larger. Other forms, conformers and orbital degeneracy aren't counted. Solutes are at 1 mol/L, and water is the pure liquid.", "energies": "Final energies are single points by PySCF, in the def2-TZVPD basis with density fitting, in SMD's continuum of water at 25 °C, with SMD18's radii for Br and I and at least 2 Å for each metal. Elements past Kr have def2's scalar-relativistic core potentials, and there is no other relativity, no spin–orbit coupling and no counterpoise correction. The second continuum is C-PCM, with 1.2 times the van der Waals radii (1.32 Å for H, and at least 2.4 Å for metals) and no surface tensions. The values in a vacuum are on the same structures. There most ions with two or more negative charges don't bind their last electrons, which only the basis holds in. CCSD(T) is a composite estimate of its basis limit in a vacuum, with ωB97M-V's solvation energy added: Hartree–Fock in quadruple zeta, MP2's correlation extrapolated from triple and quadruple zeta (both by PySCF), and Psi4's DLPNO-CCSD(T) less its local MP2 in triple zeta, with its normal cut-offs, but for a tight one on pairs and looser ones on triples. The bases are jun-cc-pV(n+d)Z for H, B to F and Al to Cl, cc-pwCVnZ for the d block, and aug-cc-pwCVnZ less its highest diffuse shell for the heavier p block, with core potentials from Cu on. The d block's outer cores and the heavier p block's d shells are correlated, and other cores are frozen. On 14 small reactions of ours, the local approximation was 0.014 eV (0.6% of their mean size) from canonical CCSD(T) on average, and at most 0.04 eV (3%), and bound every complex a little too weakly.", "water": "With outer waters, a water molecule's chemical potential is the step from (H₂O)₁₂ to (H₂O)₁₃, by the means of about 16 searches of each. Without them, it's that of one molecule in the continuum, at 55.34 mol/L.", "properties": "Charges, spins and Wiberg's bond orders are of ωB97M-V's orbitals in SMD, in intrinsic atomic orbitals that are built on the free atoms' Hartree–Fock orbitals. The frontier levels are that calculation's too, where the lowest empty one is often a diffuse state, and the dipole is about the centre of mass.", "tests": "Of 464 species that were searched again with twice the starts, 13 came out over 14 kJ/mol lower with outer waters, which is 2.5 powers of ten in a constant, and 13 as much higher. The largest fall was 25 kJ/mol. Of 925 searches of outer waters on ions that had several, 1 ended over 25 kJ/mol above their middle one, or the lower of two. Such a stray is left out, but wouldn't be noticed in a complex with a ligand, which nearly always has only one. In 189 reactions with no outer waters, ωB97M-V/def2-QZVPPD was 2.9 kJ/mol from the main method on average (4.2% of their free energies' mean size). In 189 reactions with no outer waters, ωB97M-V by Psi4 was 0.9 kJ/mol from the main method on average (1.3% of their free energies' mean size).", "runs": "The runs below include those on rival forms, whose warnings needn't apply to the forms that are used."}, "results": [{"model": "with 12 outer waters", "equation": "[Ge(OH)₄] + C₂H₅NO₂ ⇌ [Ge(C₂H₄NO₂)(OH)₃(H₂O)]", "known_error": "We found too few measured constants of this sort to check it. As a rough guide, this is the check of our binding constants. Against 553 binding constants that were measured, or follow from measured constants, ωB97M-V's values with 12 outer waters were 2.5 powers of ten off on average (50% of their mean size), with a mean error of +1.8.", "scatter": "Independent searches of one solute's outer waters scatter by about 6 kJ/mol, which here is a standard deviation of about 1.3 in the value.", "log₁₀ K of exchange": {"ωB97M-V": 1.1, "PBE0-D3(BJ)": -1.9, "r²SCAN-D4": 0.3, "CCSD(T)": -2.2}, "agreement": "The 4 methods differ in sign, and span 3.3, or 300% of ωB97M-V's value. They share the structures and the model of the water, whose errors aren't in that spread."}, {"model": "with no outer waters", "equation": "[Ge(OH)₄] + C₂H₅NO₂ ⇌ [Ge(C₂H₄NO₂)(OH)₃(H₂O)]", "known_error": "We found too few measured constants of this sort to check it. As a rough guide, this is the check of our binding constants. Against 553 binding constants that were measured, or follow from measured constants, ωB97M-V's values with no outer waters were 9.3 powers of ten off on average (185% of their mean size), with a mean error of +9.3.", "log₁₀ K of exchange": {"ωB97M-V": -2.1, "PBE0-D3(BJ)": -3.3, "r²SCAN-D4": -2.1, "LC-ωPBE-D3(BJ)": -3.3, "CCSD(T)": -5.3}, "agreement": "The 5 methods agree in sign, and span 3.2, or 152% of ωB97M-V's value. They share the structures and the model of the water, whose errors aren't in that spread.", "in_another_continuum": {"ωB97M-V in C-PCM": 0.0}}], "free_energy's_parts_kJ_per_mol": {"ωB97M-V energy in a vacuum": -133.0, "ωB97M-V SMD solvation": 98.6, "B3LYP-D4 nuclear motion, with spin and symmetry": 46.2, "total with no outer waters": 11.8, "ωB97M-V change to the model with outer waters": -17.9, "total with 12 outer waters": -6.1}, "species": [{"species": "[Ge(OH)₄]", "spin": "singlet", "coordination_number": 4, "shape": "tetrahedral", "bonds_to_the_centre": [{"donor": "OH", "B3LYP-D4_lengths_Å": [1.774, 1.774, 1.774, 1.774], "ωB97M-V_bond_orders": [0.78, 0.78, 0.78, 0.78]}], "ωB97M-V_charges_e": {"Ge": 1.8, "OH, on average": -0.45}, "most_positive_proton": {"on": "O", "ωB97M-V_charge_e": 0.421, "B3LYP-D4_bond_length_Å": 0.971}, "ωB97M-V_levels_eV": {"highest filled": -11.522, "lowest empty": 0.445}, "ωB97M-V_dipole_D": 0.01, "ωB97M-V_SMD_solvation_energy_kJ_per_mol": -80.2, "CCSD_T1_diagnostic": 0.0129, "B3LYP-D4_zero_point_energy_kJ_per_mol": 140.5, "B3LYP-D4_symmetric_stretch_of_the_bonds_to_the_centre_cm⁻¹": 674, "symmetry_number": 12, "searched": {"relaxations by the learned potential": 264, "constitutions ranked by DFT": 5, "forms that DFT began to relax": 7}, "its_clusters_with_outer_waters": [{"hydrogen_bonds_given_to_the_outer_waters": 4, "hydrogen_bonds_taken_from_them": 3, "ωB97M-V_charge_on_them_e": 0.18, "B3LYP-D4_bonds_to_the_centre_Å": {"OH": [1.765, 1.769, 1.777, 1.778]}, "ωB97M-V_chemical_potential_less_that_with_no_outer_waters_kJ_per_mol": 5.1}, {"hydrogen_bonds_given_to_the_outer_waters": 4, "hydrogen_bonds_taken_from_them": 5, "ωB97M-V_charge_on_them_e": 0.08, "B3LYP-D4_bonds_to_the_centre_Å": {"OH": [1.765, 1.768, 1.78, 1.783]}, "ωB97M-V_chemical_potential_less_that_with_no_outer_waters_kJ_per_mol": 11.3}, {"hydrogen_bonds_given_to_the_outer_waters": 4, "hydrogen_bonds_taken_from_them": 5, "ωB97M-V_charge_on_them_e": 0.08, "B3LYP-D4_bonds_to_the_centre_Å": {"OH": [1.767, 1.77, 1.775, 1.782]}, "ωB97M-V_chemical_potential_less_that_with_no_outer_waters_kJ_per_mol": 9.2}]}, {"species": "C₂H₅NO₂", "spin": "singlet", "the_ligands'_movable_protons_are_on": {"amine N": 1}, "most_positive_proton": {"on": "N", "ωB97M-V_charge_e": 0.39, "B3LYP-D4_bond_length_Å": 1.029}, "ωB97M-V_most_negative_donor's_charge_e": -0.76, "ωB97M-V_levels_eV": {"highest filled": -9.966, "lowest empty": 1.012}, "ωB97M-V_dipole_D": 15.44, "ωB97M-V_SMD_solvation_energy_kJ_per_mol": -195.6, "CCSD_T1_diagnostic": 0.016, "B3LYP-D4_zero_point_energy_kJ_per_mol": 213.5, "symmetry_number": 1, "searched": {"relaxations by the learned potential": 264, "constitutions ranked by DFT": 4, "forms that DFT began to relax": 11}, "its_clusters_with_outer_waters": [{"hydrogen_bonds_given_to_the_outer_waters": 3, "hydrogen_bonds_taken_from_them": 3, "ωB97M-V_charge_on_them_e": -0.06, "ωB97M-V_chemical_potential_less_that_with_no_outer_waters_kJ_per_mol": -8.4}, {"hydrogen_bonds_given_to_the_outer_waters": 2, "hydrogen_bonds_taken_from_them": 3, "ωB97M-V_charge_on_them_e": -0.11, "ωB97M-V_chemical_potential_less_that_with_no_outer_waters_kJ_per_mol": -5.4}, {"hydrogen_bonds_given_to_the_outer_waters": 3, "hydrogen_bonds_taken_from_them": 5, "ωB97M-V_charge_on_them_e": -0.12, "ωB97M-V_chemical_potential_less_that_with_no_outer_waters_kJ_per_mol": -6.4}]}, {"species": "[Ge(C₂H₄NO₂)(OH)₃(H₂O)]", "spin": "singlet", "coordination_number": 6, "shape": "distorted octahedral", "opposite_each_other": ["H₂O and OH", "OH and amine N of C₂H₄NO₂", "OH and carboxyl O of C₂H₄NO₂"], "bonds_to_the_centre": [{"donor": "carboxyl O of C₂H₄NO₂", "B3LYP-D4_lengths_Å": [1.954], "ωB97M-V_bond_orders": [0.47]}, {"donor": "amine N of C₂H₄NO₂", "B3LYP-D4_lengths_Å": [2.058], "ωB97M-V_bond_orders": [0.45]}, {"donor": "OH", "B3LYP-D4_lengths_Å": [1.824, 1.826, 1.835], "ωB97M-V_bond_orders": [0.67, 0.69, 0.66]}, {"donor": "H₂O", "B3LYP-D4_lengths_Å": [2.28], "ωB97M-V_bond_orders": [0.23]}], "ωB97M-V_charges_e": {"Ge": 1.67, "C₂H₄NO₂": -0.31, "H₂O": 0.17, "OH, on average": -0.51}, "most_positive_proton": {"on": "O", "ωB97M-V_charge_e": 0.434, "B3LYP-D4_bond_length_Å": 0.972}, "ωB97M-V_levels_eV": {"highest filled": -10.419, "lowest empty": 0.59}, "ωB97M-V_dipole_D": 12.46, "ωB97M-V_SMD_solvation_energy_kJ_per_mol": -177.2, "CCSD_T1_diagnostic": 0.0141, "B3LYP-D4_zero_point_energy_kJ_per_mol": 359.1, "symmetry_number": 0.5, "searched": {"relaxations by the learned potential": 704, "constitutions ranked by DFT": 49, "forms that DFT began to relax": 21}, "other_forms": [{"form": "[Ge(C₂H₄NO₂)(OH)₃]", "spin": "singlet", "shape": "trigonal bipyramidal", "donors": {"amine N of C₂H₄NO₂": 1, "carboxyl O of C₂H₄NO₂": 1, "OH": 3}, "free_energy_above_it_with_no_outer_waters_kJ_per_mol": {"ωB97M-V": -12.3, "PBE0-D3(BJ)": -17.4, "r²SCAN-D4": -11.0, "LC-ωPBE-D3(BJ)": -17.7}}, {"form": "[Ge(C₂H₅NO₂)(OH)₄]", "spin": "singlet", "shape": "trigonal bipyramidal", "donors": {"carboxyl O of C₂H₅NO₂": 1, "OH": 4}, "the_ligands'_movable_protons_are_on": {"amine N": 1}, "free_energy_above_it_with_no_outer_waters_kJ_per_mol": {"ωB97M-V": 3.7, "PBE0-D3(BJ)": 1.4, "r²SCAN-D4": 1.0, "LC-ωPBE-D3(BJ)": 3.9}}], "B3LYP-D4_harmonic_wavenumbers_cm⁻¹": "40 76 129 135 165 176 178 189 203 230 254 264 275 280 292 297 330 458 479 544 588 600 610 615 624 703 749 905 911 928 932 952 1081 1148 1167 1317 1338 1361 1421 1568 1574 1697 3095 3160 3480 3547 3740 3796 3800 3808 3820", "B3LYP-D4_atoms_Å": "Ge 0.000 0.000 0.000; N -0.047 -0.711 -1.931; C -1.214 -1.581 -2.153; C -2.215 -1.426 -1.016; O -1.815 -0.723 -0.002; O -3.321 -1.960 -1.078; H 0.830 -1.211 -2.102; H -0.060 0.093 -2.565; H -0.899 -2.634 -2.178; H -1.712 -1.348 -3.104; O -1.122 1.693 -1.037; O -0.331 0.858 1.577; O 1.510 0.906 -0.516; O 0.669 -1.550 0.691; H -2.002 1.877 -0.669; H -0.640 2.536 -1.005; H -0.667 1.755 1.437; H 1.816 1.474 0.208; H 1.631 -1.486 0.785", "forms_compared_with_outer_waters": {"about": "Each is from its own search, and as DFT left it. Their free energies are by ωB97M-V and the learned potential's vibrations, and are unsure by about 10 kJ/mol. ", "forms": [{"form": "[Ge(C₂H₄NO₂)(OH)₃(H₂O)]", "spin": "singlet", "shape": "octahedral", "donors": {"amine N of C₂H₄NO₂": 1, "carboxyl O of C₂H₄NO₂": 1, "H₂O": 1, "OH": 3}, "free_energy_kJ_per_mol": 0}, {"form": "[Ge(C₂H₄NO₂)(OH)₃]", "spin": "singlet", "shape": "trigonal bipyramidal", "donors": {"amine N of C₂H₄NO₂": 1, "carboxyl O of C₂H₄NO₂": 1, "OH": 3}, "free_energy_kJ_per_mol": 13}]}, "its_clusters_with_outer_waters": [{"hydrogen_bonds_given_to_the_outer_waters": 5, "hydrogen_bonds_taken_from_them": 7, "ωB97M-V_charge_on_them_e": -0.15, "B3LYP-D4_bonds_to_the_centre_Å": {"carboxyl O of C₂H₄NO₂": [1.942], "amine N of C₂H₄NO₂": [2.051], "OH": [1.856, 1.859, 1.861], "H₂O": [2.046]}, "ωB97M-V_chemical_potential_less_that_with_no_outer_waters_kJ_per_mol": -16.1}], "the_first_cluster's_B3LYP-D4_atoms_Å": "Ge 0.000 0.000 0.000; N 0.203 -0.907 -1.829; C -0.965 -1.752 -2.138; C -1.855 -1.898 -0.913; O -1.475 -1.256 0.139; O -2.881 -2.582 -0.946; H 1.061 -1.462 -1.822; H 0.328 -0.179 -2.553; H -0.653 -2.753 -2.465; H -1.561 -1.299 -2.942; O -1.341 1.129 -1.056; O -0.589 0.816 1.566; O 1.340 1.214 -0.435; O 1.085 -1.218 0.884; H -2.262 1.242 -0.654; H -0.991 2.005 -1.361; H -0.975 1.685 1.379; H 1.972 1.267 0.315; H 1.884 -0.766 1.222; O -2.379 -0.685 2.976; H -2.578 -0.245 3.816; H -1.768 -0.073 2.489; O 3.085 0.537 -2.417; H 2.510 0.804 -1.654; H 3.877 1.092 -2.357; O -4.382 -1.083 1.071; H -3.963 -1.709 0.445; H -3.727 -0.998 1.803; O 0.199 3.150 -1.893; H 0.810 2.669 -1.280; H 0.186 4.076 -1.610; O -3.768 1.315 -0.109; H -3.866 1.983 0.587; H -4.025 0.455 0.318; O 1.165 1.193 3.668; H 1.139 0.370 4.211; H 0.495 1.051 2.957; O 1.060 -1.198 5.089; H 0.655 -1.733 4.356; H 1.936 -1.586 5.233; O 1.979 -3.442 -0.374; H 1.646 -2.659 0.137; H 2.510 -3.950 0.257; O 3.549 -2.255 -2.395; H 3.383 -1.289 -2.342; H 3.024 -2.655 -1.666; O -0.168 -2.455 3.005; H 0.291 -2.047 2.230; H -1.013 -1.959 3.058; O 0.784 1.165 -3.903; H 0.508 1.963 -3.412; H 1.701 1.011 -3.588; O 2.998 0.727 1.747; H 2.474 0.956 2.559; H 3.929 0.887 1.955"}], "run_times": ["a search by a learned potential (OrbMol-v2, with a cheap continuum), with single points by B3LYP-D4 in C-PCM water in PySCF, 6 runs (3 to 22 atoms): 18 to 368 s each on 8 vCPUs (AMD EPYC, Intel Xeon).", "relaxation of the likeliest forms by B3LYP-D4 in C-PCM water, in PySCF, 5 runs (3 to 12 atoms): 17 to 198 s each on 4 vCPUs (AMD EPYC).", "a search by a learned potential (OrbMol-v2, with a cheap continuum), with single points and forces by B3LYP-D4 in C-PCM water in PySCF, 3 runs (15 to 22 atoms): 105 to 578 s each on 8 vCPUs (AMD EPYC).", "vibrations by B3LYP-D4 in C-PCM water, in PySCF, 3 runs (3 to 10 atoms): 5 to 108 s each on 4 vCPUs (AMD EPYC).", "def2-TZVPD single points in PySCF, in four functionals in SMD water, and in ωB97M-V also in C-PCM and a vacuum, 10 runs (3 to 19 atoms): 11 to 450 s each on 4 vCPUs (AMD EPYC, Intel Xeon).", "a search for forms with more bound waters by a learned potential (OrbMol-v2, with a cheap continuum), with single points by B3LYP-D4 in C-PCM water in PySCF (15 atoms): 37 s on 8 vCPUs (Intel Xeon).", "a search of outer waters by a learned potential (OrbMol-v2, with a cheap continuum), 8 runs (45 to 55 atoms): 474 to 1,175 s each on 32 vCPUs (AMD EPYC, Intel Xeon).", "relaxation with outer waters by B3LYP-D4 in C-PCM water, in PySCF, 8 runs (45 to 55 atoms): 357 to 1,023 s each on 16 vCPUs (AMD EPYC, Intel Xeon).", "vibrations with outer waters by B3LYP-D4 in C-PCM water, in PySCF, 8 runs (45 to 55 atoms): 1,447 to 3,129 s each on 32 vCPUs (AMD EPYC, Intel Xeon).", "def2-TZVPD single points in PySCF, in three functionals in SMD water, 7 runs (45 to 52 atoms): 527 to 1,460 s each on 16 vCPUs (AMD EPYC, Intel Xeon).", "relaxation of the likeliest forms by B3LYP-D4 in C-PCM water, in PySCF, 3 runs (19 to 22 atoms): 247 to 500 s each on 8 vCPUs (AMD EPYC, Intel Xeon).", "vibrations by B3LYP-D4 in C-PCM water, in PySCF, 3 runs (16 to 19 atoms): 205 to 354 s each on 16 vCPUs (AMD EPYC).", "def2-TZVPD single points in PySCF, in three functionals in SMD water (55 atoms): 858 s on 32 vCPUs (Intel Xeon)."]}